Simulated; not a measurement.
{"formula": "Nb4Co4Si7", "space_group": "I4/mmm", "property": "electron–phonon coupling and superconductivity", "method": {"name": "Harmonic phonons and their coupling to the electrons by linear response in r²SCAN, without spin–orbit coupling, and then the isotropic Eliashberg equations, with an assumed μ* of 0.13, the conventional value (arXiv:cond-mat/9604124), which we take at the phonons' root mean square energy", "program": "dft", "known_error": "In our tests on 39 superconductors it gave 0.3 to 5.5 times the measured transition temperature, and typically 1.3 times, on 20 its λ was typically 1.5 times the value inferred from experiment, and a few metals that hardly superconduct, or don't, got transitions of up to 12 K."}, "notes": ["The mesh of phonons stands for a supercell 12 Å wide. The electrons' smearing of 0.4 eV, with which the phonons were calculated, can hide a weak charge-density wave. For the sums over the Fermi surface, the phonons and their coupling were interpolated onto a much denser mesh.", "A transition temperature of zero means that none was found down to 0.1 K.", "Our own script gets the gap at 0 K, which is Δ and not 2Δ, from the isotropic transition by Mitrović's fit, the coherence length from that gap, and the penetration depth from λ and the plasma energy, as means over directions for a crystal without defects."], "caution": "Some of these results are doubtful; see the notes after them.", "structure": {"cell": {"a": 12.49, "c": 4.948}, "sites": [["Nb", "8h", 0.3659, 0.3659, 0], ["Nb", "8i", 0.1916, 0, 0], ["Co", "16k", 0.1487, 0.6487, 0.25], ["Si", "4e", 0, 0, 0.2508], ["Si", "8h", 0.2092, 0.2092, 0], ["Si", "8i", 0.4054, 0, 0], ["Si", "8j", 0.2007, 0.5, 0]], "relaxed_in": "r²SCAN", "starting_structure": "a calculated one from the Materials Project"}, "values": {"electron_phonon_coupling_lambda": 0.35, "lambda_by_the_element_that_moves": {"Nb": 0.14, "Co": 0.1, "Si": 0.11}, "three_lowest_branches_share_of_lambda_percent": 4, "most_strongly_coupled_share_of_the_zone_that_gives_half_of_lambda_percent": 46, "superconducting_temperature_K": 0.15, "superconducting_temperature_at_other_mu_star_K": {"0.10": 0.5, "0.16": 0}, "superconducting_temperature_anisotropic_K": 0.22, "superconducting_temperature_by_mcmillans_formula_K": 0.17, "superconducting_temperature_by_allen_and_dynes_formula_K": 0.17, "superconducting_gap_meV": 0.023, "london_penetration_depth_nm": 94, "coherence_length_nm": 1600, "sommerfeld_coefficient_with_phonon_enhancement_mJ_per_K2_per_mol_of_formula_units": 24, "states_of_both_spins_at_fermi_level_per_eV_per_atom": 0.5, "plasma_energy_eV": 2.4, "root_mean_square_fermi_speed_1e6_m_per_s": 0.24, "coupling_weighted_logarithmic_mean_phonon_energy_meV": 26, "coupling_weighted_root_mean_square_phonon_energy_meV": 29, "lambda_times_mean_square_phonon_energy_meV2": 300, "phonon_energy_below_which_half_of_lambda_lies_meV": 23, "highest_phonon_energy_meV": 58}, "ground_state": {"method": "r²SCAN", "program": "dft", "energy_above_hull_meV_per_atom": 0, "magnetic_order": "none"}, "notes_on_the_results": {"notes": ["The anisotropic transition temperature is from equations that let the gap vary over the Fermi surface, and follow the density of states away from the Fermi level. At a quarter of that temperature, the middle 90% of the states at the Fermi level have gaps of 0.018 to 0.044 meV, a spread of 85% of their mean. With a transition under 1 K, that spread is unsure, and isn't among the values.", "With an eighth of the points on the mesh for the Fermi surface, λ comes out within 1%, and the transition within 0.1 K. The full mesh's density of states is within 3% of the converged one. The phonons' own mesh wasn't refined. The phonons were calculated directly at none of the wavevectors that would double the primitive cell, so an instability there could be missed."]}, "run_times": {"this_property": ["r²SCAN single point (30 atoms, 24 k-points): 23 s on 4 vCPUs (Intel Xeon).", "r²SCAN single point (30 atoms, 320 k-points): 13 s on 16 vCPUs (AMD EPYC).", "r²SCAN relaxation (30 atoms, 160 k-points, 3 steps): 21 s on 16 vCPUs (Intel Xeon).", "r²SCAN DFPT electron–phonon coupling with its ground state, Boltzmann resistivity and Eliashberg equations (30 atoms, 81 k-points, 3-point q-mesh, 1,536-point fine k- and q-mesh): 2.2 h on 60 vCPUs (Intel Xeon).", "Together these used 132 vCPU-hours."]}}